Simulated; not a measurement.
{"formula": "KAg3Mn(CN)6", "space_group": "P312", "property": "refractive index and optical absorption", "method": {"name": "r²SCAN by independent particles, moved to HSE06's gap, without excitons, local fields, phonons or spin–orbit coupling", "program": "dft", "known_error": "We have no test on magnets, and in our tests on 54 other crystals with direct gaps over 1.2 eV, it missed the refractive index measured below the gap by 3% on average."}, "notes": ["In a magnet one shift for all transitions is crude, and those within an ion's own shell, which colour many such crystals, are missing.", "The onsets share the error of HSE06's gap. We have no test on such magnets, and in our tests on 44 magnetic insulators of 3d metals HSE06 missed the measured gap by 0.7 eV on average.", "The remaining notes are on the crystal's structure and ground state.", "r²SCAN can choose the wrong magnetic order, or give one to a crystal that really has none."], "caution": "The crystal's structure or ground state is in some doubt; see the notes after the results.", "values": {"refractive_index_at_long_wavelengths": 1.77, "electronic_permittivity": 3.12, "refractive_index_at_589_nm": 1.82, "refractive_index_at_589_nm_by_polarisation": {"across c": 1.78, "along c": 1.89}, "birefringence_at_long_wavelengths": 0.128, "birefringence_at_589_nm": 0.116, "abbe_number": 19, "onset_of_direct_absorption_at_1_per_μm_eV": 3.26, "onset_above_band_gap_eV": 0.02, "onset_of_direct_absorption_at_10_per_μm_eV": 4.19, "direct_absorption_at_589_nm_per_μm": 0, "efficiency_of_an_ideal_solar_cell_0.5_μm_thick_by_direct_absorption_percent": 2.1}, "structure": {"cell": {"a": 6.757, "c": 8.212}, "sites": [["K", "1a", 0, 0, 0], ["Ag", "3k", 0.8263, 0.1737, 0.5], ["Mn", "1c", "1/3", "2/3", 0], ["C", "6l", 0.3398, 0.0166, 0.2857], ["N", "6l", 0.0756, 0.4066, 0.1643]], "relaxed_in": "r²SCAN", "starting_structure": "a measured one from the Crystallography Open Database"}, "ground_state": {"method": "r²SCAN", "program": "dft", "energy_above_hull_meV_per_atom": 298, "magnetic_order": "antiferromagnetic"}, "notes_on_the_results": {"notes": ["Every transition is moved up by 1.27 eV, which makes the least direct gap 3.24 eV, as in HSE06. That is also its band gap.", "The transition across r²SCAN's least direct gap is weak: its Kane energy 2|p|²/m is 0.51 eV, as a mean over polarisations (0.77 across c and 0.00 along c). That is summed over the 2 transitions within about 0.03 eV of the lowest. The first transition at that point whose mean Kane energy is 1 eV or more lies 0.95 eV higher.", "Some polarisation reaches 1 per μm at 3.25 eV, and at 3.68 eV all of them do, a spread of 0.43 eV. By axis, it is first reached at 3.25 eV across c and 3.68 eV along c. In between, the strongest absorption falls back to 1.9 per μm, at 3.68 eV.", "Up to 10 eV, the mean ε₂, smoothed by 0.1 eV, has 5 peaks, of which the lowest in energy and the most prominent are 2.4 at 4.7 eV, 1.5 at 5.7 eV, 3.1 at 7.1 eV and 2.6 at 8.0 eV.", "The remaining notes are on the crystal's structure and ground state.", "Without a U, the gap in r²SCAN of a compound with moments on an open d shell can be several times too narrow."]}, "run_times": {"this_property": ["HSE06 single point with band energies (34 atoms, 12 k-points, bands at 2 k-points, spin-polarised): 73 s on 16 vCPUs (AMD EPYC 9R45).", "r²SCAN single point with independent-particle optics (34 atoms, 75 k-points, 271 bands, k·p interpolation between the k-points, spin-polarised): 2.1 min on 16 vCPUs (AMD EPYC).", "r²SCAN single point with independent-particle optics (34 atoms, 75 k-points, 1 k-point for the optics, 63 empty bands, spin-polarised): 47 s on 16 vCPUs (AMD EPYC).", "Together these used 65 vCPU-minutes."]}}